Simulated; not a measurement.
{"formula": "Gd2Si2O7", "space_group": "P-1", "property": "surface energy and band edges", "of": {"face": "(0 0 1)", "terminations": ["O, with 2 O at 0.28 Å beneath it as cut", "O, with 2 O at 0.16 Å beneath it as cut"]}, "method": {"name": "r²SCAN on a slab, with HSE06 for the band edges that are marked so", "program": "dft", "known_error": "Magnets with a gap are untested, and on ten faces of other crystals ionisation energies were on average 0.8 eV too low in r²SCAN and 0.4 eV off in HSE06, and up to 1.7 and 1.1 too low."}, "notes": ["The cut parts groups that share a corner in the crystal, and leaves the bridging O on only one of them. Such a face may bond again in a way that wasn't found, and lie much lower.", "The slab was started in the crystal's magnetic order, and no other was tried at the face.", "The band edges are the crystal's own, and leave out the face's states in the gap, which either side may hold.", "The moments are sizes, for each element's outermost atoms, however deep those lie. Each is within a sphere whose radius is about 0.4 of its atom's shortest bond, so a change in that bond at the face changes the value by that alone.", "The cut breaks 11.2 Gd–O (2.22 to 2.60 Å) and 2.2 Si–O (1.72 Å) bonds per nm², for the two new faces together.", "The slab's two sides differ, so its energy and stress are their means, and any pair of numbers is in the order of the terminations.", "The slab's atoms weren't shaken in DFT, so any distortion that orders the orbitals at the face may have been missed. In our tests with a U on six faces whose ions have a choice of orbitals, shaking lowered two surface energies, by 12 and 23%.", "The slab is bare and stoichiometric. A learned potential (PET-OMat, with Tb for Gd) chose its cut and starting positions, from which r²SCAN relaxed it, with its middle held. A reconstruction may have been missed.", "The remaining notes are on the crystal's structure and ground state.", "The gap in r²SCAN is typically 20 to 30% too narrow, by our tests.", "r²SCAN can choose the wrong magnetic order, or give one to a crystal that really has none."], "caution": "Some of these results are doubtful; see the notes after them.", "structure": {"cell": {"a": 6.679, "b": 6.713, "c": 12.137, "alpha": 94.05, "beta": 90.74, "gamma": 91.53}, "sites": [["Gd", "2i", 0.0518, 0.3267, 0.1165], ["Gd", "2i", 0.118, 0.0873, 0.3598], ["Gd", "2i", 0.3317, 0.8254, 0.1068], ["Gd", "2i", 0.3659, 0.2313, 0.6312], ["Si", "2i", 0.1476, 0.6244, 0.3839], ["Si", "2i", 0.1528, 0.151, 0.8834], ["Si", "2i", 0.3754, 0.7308, 0.5955], ["Si", "2i", 0.4883, 0.67, 0.8248], ["O", "2i", 0.0007, 0.6667, 0.0819], ["O", "2i", 0.0025, 0.9904, 0.8149], ["O", "2i", 0.0328, 0.2322, 0.5721], ["O", "2i", 0.0773, 0.419, 0.3164], ["O", "2i", 0.2276, 0.91, 0.6215], ["O", "2i", 0.2329, 0.0869, 0.0016], ["O", "2i", 0.2894, 0.7759, 0.3157], ["O", "2i", 0.2888, 0.5757, 0.493], ["O", "2i", 0.3028, 0.7101, 0.9059], ["O", "2i", 0.3431, 0.2142, 0.8127], ["O", "2i", 0.3588, 0.4867, 0.1277], ["O", "2i", 0.3784, 0.1376, 0.2093], ["O", "2i", 0.3991, 0.5801, 0.6968], ["O", "2i", 0.4168, 0.173, 0.4453]], "relaxed_in": "r²SCAN", "starting_structure": "a measured one from the Crystallography Open Database", "slab": {"atoms": 88, "thickness_A": 24.2, "surface_cell": {"a": 6.68, "b": 6.71, "gamma": 91.5}}}, "values": {"mean_surface_energy_J_per_m2": 0.84, "ionisation_energy_eV": [7.54, 6.43], "electron_affinity_eV": [3.16, 2.05], "ionisation_energy_hse06_eV": [8.37, 7.2], "electron_affinity_hse06_eV": [1.96, 0.79], "filled_surface_states_above_valence_top_eV": 0.45, "empty_surface_states_below_conduction_bottom_eV": 0.23, "mean_tensile_surface_stress_averaged_over_directions_N_per_m": 2.2, "outer_atoms_move_out_from_slab_middle_A": [{"O": -0.34}, {"O": -0.17}], "moment_within_spheres_of_topmost_atoms_μB": [{"Gd": 6.83}, {"Gd": 6.83}], "their_moment_within_spheres_in_the_crystal_μB": [{"Gd": 6.86}, {"Gd": 6.86}]}, "ground_state": {"method": "r²SCAN", "program": "dft", "energy_above_hull_meV_per_atom": 0, "magnetic_order": "ferrimagnetic", "kind_of_order_is_decided_in_this_method": false}, "notes_on_the_results": {"notes": ["Relaxing forms new Si–O bonds of 1.69 Å in place of severed ones.", "It moves Si atoms by up to 1.4 Å, so the values are of a face that has rearranged, and may no longer end as it was cut.", "Another cut of this face gives 1.07 J/m².", "The remaining notes are on the crystal's structure and ground state.", "The magnetic order is undecided, since the lowest states are too close to rank with confidence. Its opposed Gd moments are equal, as in an antiferromagnet, and it counts as ferrimagnetic only because no symmetry relates their sites."]}, "run_times": {"this_property": ["The learned potential PET-OMat, first guess at the structure, which DFT may not use (44 atoms): 21 s on 4 vCPUs (AMD EPYC).", "The learned potential PET-OMat, screening and relaxations of candidate slabs, 4 runs: from 3.9 min (at most 96 atoms, 1 face) to 16 min (at most 200 atoms, 6 faces) on 16 vCPUs, summing to 40 min.", "r²SCAN relaxation in a fixed cell, 10 runs (spin-polarised, cell with vacuum): from 47 s (44 atoms, 9 k-points, 7 steps) to 5.5 min (132 atoms, 6 k-points, 7 steps) on 16 vCPUs (AMD EPYC), summing to 26 min.", "r²SCAN single point, 3 runs (spin-polarised): from 64 s (44 atoms, 24 k-points) to 2.2 min (88 atoms, 6 k-points, cell with vacuum) on 4 vCPUs, summing to 5.0 min.", "r²SCAN single point, 15 runs (spin-polarised): from 20 s (44 atoms, 4 k-points, cell with vacuum) to 2.0 min (132 atoms, 6 k-points, cell with vacuum) on 16 vCPUs (AMD EPYC), summing to 15 min.", "r²SCAN single point (88 atoms, 9 k-points, spin-polarised, cell with vacuum): 6 s on one H100 GPU.", "r²SCAN single point with band energies, 6 runs (spin-polarised): from 15 s (44 atoms, 18 k-points, bands at 1 k-point) to 4.4 min (132 atoms, 6 k-points, bands at 17 k-points, cell with vacuum) on 16 vCPUs (AMD EPYC), summing to 18 min.", "r²SCAN single point with band energies (44 atoms, 12 k-points, bands at 1 k-point, spin-polarised): 34 s on 4 vCPUs (AMD EPYC 9R45).", "HSE06 single point with band energies (44 atoms, 12 k-points, bands at 2 k-points, spin-polarised): 57 s on 32 vCPUs (AMD EPYC).", "HSE06 single point, 3 runs (88 atoms, 2 k-points, spin-polarised, cell with vacuum): 23 to 38 min each on 32 vCPUs (AMD EPYC), summing to 87 min.", "HSE06 single point, 2 runs (44 atoms, 4 k-points, spin-polarised, cell with vacuum): 23 to 24 min each on 16 vCPUs (AMD EPYC).", "Together these used 86 vCPU-hours and 6 s of an H100.", "These runs were for 5 cuts of its faces together."]}}